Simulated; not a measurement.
{"series": "Permittivity and gap: rutile TiO₂ with 1 M for Ti in 8 formula units, as a (110) film at −2% biaxial strain", "what_changes": "M", "about": "These values are gathered from the members' own records, and the series may have further members that aren't given here. A pair of members is compared in the methods that have both. The methods disagree on it if two put it in opposite orders, each by more than any stated margin, and it's otherwise too close to tell if one is within that margin. Signs are counted likewise. A percentage is null where the mean size is within the margin. Agreement between methods doesn't show that they're right.", "quantities": [{"quantity": "1000 over the static permittivity normal to the film", "methods_and_checks": ["DFT in VASP at 0 K, in small ordered cells, from structures that the learned potential PET-MAD proposed. Each functional has its own relaxations. A ferroelectric cell's permittivity is that of one frozen domain. So a dopant or strain that makes it more polar can lower it here, and yet raise it at room temperature, by bringing the Curie point nearer. No such permittivity has a check against measurements. Of the checks against measurements that bear on such cells, r²SCAN+rVV10 passed 1 and missed 4, as the members' records say. It missed the check of changes with doping and alloying. A doped cell is one arrangement in one shape of cell, either of which can decide the sign of a change. Undoped rutile TiO₂ is much too soft here. Its permittivity in r²SCAN+rVV10 is about 270 along a and 440 along c, against a measured 90 and 167 at room temperature, and 115 and 251 at 4 K (Samara and Peercy). So it probably turns polar too readily with strain or dopants. In PBEsol even the stress-free crystal distorts, by its vibration at (½, ½, ¼), which the real one doesn't."], "members": [{"member": "Ge", "note": "Its own record lists a doubt.", "r²SCAN+rVV10": 13.7, "PBEsol": 15.3, "LDA": 14.1}, {"member": "Hf", "note": "Its own record lists a doubt.", "r²SCAN+rVV10": 6.1, "PBEsol": 8.0, "LDA": 3.1}, {"member": "Si", "note": "Its own record lists a doubt.", "r²SCAN+rVV10": 15.1, "PBEsol": 15.6, "LDA": 16.9}, {"member": "Sn", "note": "Its own record lists a doubt.", "r²SCAN+rVV10": 11.2, "PBEsol": 13.0, "LDA": 10.2}, {"member": "Zr", "note": "By formal charges, its ions' shifts give a polarisation in µC/cm² of 0.7 in r²SCAN+rVV10, 0.9 in PBEsol and 1.1 in the LDA. Its own record lists a doubt.", "r²SCAN+rVV10": 6.8, "PBEsol": 7.4, "LDA": 8.8}], "agreement": {"margin": 0.4, "all methods": {"on_each_member's_sign": {"agree": 5, "disagree": 0}, "on_each_pair's_order": {"agree": 8, "disagree": 1, "too_close_to_tell": 1}}, "PBEsol against r²SCAN+rVV10": {"on_each_member's_sign": {"agree": 5, "disagree": 0}, "on_each_pair's_order": {"agree": 8, "disagree": 1, "too_close_to_tell": 1}, "mean_difference": 1.28, "mean_absolute_difference_as_percent_of_the_mean_size": 12.1, "mean_absolute_difference_in_changes_between_members_as_percent_of_their_mean_size": 16.1}, "LDA against r²SCAN+rVV10": {"on_each_member's_sign": {"agree": 5, "disagree": 0}, "on_each_pair's_order": {"agree": 10, "disagree": 0}, "mean_difference": 0.04, "mean_absolute_difference_as_percent_of_the_mean_size": 15.5, "mean_absolute_difference_in_changes_between_members_as_percent_of_their_mean_size": 51.4}}}, {"quantity": "1000 over the mean static permittivity", "methods_and_checks": ["DFT in VASP at 0 K, in small ordered cells, from structures that the learned potential PET-MAD proposed. Each functional has its own relaxations. A ferroelectric cell's permittivity is that of one frozen domain. So a dopant or strain that makes it more polar can lower it here, and yet raise it at room temperature, by bringing the Curie point nearer. No such permittivity has a check against measurements. Of the checks against measurements that bear on such cells, r²SCAN+rVV10 passed 1 and missed 4, as the members' records say. It missed the check of changes with doping and alloying. A doped cell is one arrangement in one shape of cell, either of which can decide the sign of a change. Undoped rutile TiO₂ is much too soft here. Its permittivity in r²SCAN+rVV10 is about 270 along a and 440 along c, against a measured 90 and 167 at room temperature, and 115 and 251 at 4 K (Samara and Peercy). So it probably turns polar too readily with strain or dopants. In PBEsol even the stress-free crystal distorts, by its vibration at (½, ½, ¼), which the real one doesn't."], "members": [{"member": "Ge", "note": "Its own record lists a doubt.", "r²SCAN+rVV10": 16.8, "PBEsol": 16.8, "LDA": 17.0}, {"member": "Hf", "note": "Its own record lists a doubt.", "r²SCAN+rVV10": 8.9, "PBEsol": 8.8, "LDA": 6.1}, {"member": "Si", "note": "Its own record lists a doubt.", "r²SCAN+rVV10": 18.7, "PBEsol": 18.3, "LDA": 19.4}, {"member": "Sn", "note": "Its own record lists a doubt.", "r²SCAN+rVV10": 13.8, "PBEsol": 13.2, "LDA": 13.6}, {"member": "Zr", "note": "By formal charges, its ions' shifts give a polarisation in µC/cm² of 0.7 in r²SCAN+rVV10, 0.9 in PBEsol and 1.1 in the LDA. Its own record lists a doubt.", "r²SCAN+rVV10": 9.0, "PBEsol": 8.3, "LDA": 10.9}], "agreement": {"margin": 0.4, "all methods": {"on_each_member's_sign": {"agree": 5, "disagree": 0}, "on_each_pair's_order": {"agree": 9, "disagree": 1}}, "PBEsol against r²SCAN+rVV10": {"on_each_member's_sign": {"agree": 5, "disagree": 0}, "on_each_pair's_order": {"agree": 9, "disagree": 0, "too_close_to_tell": 1}, "mean_difference": -0.36, "mean_absolute_difference_as_percent_of_the_mean_size": 2.7, "mean_absolute_difference_in_changes_between_members_as_percent_of_their_mean_size": 6.9}, "LDA against r²SCAN+rVV10": {"on_each_member's_sign": {"agree": 5, "disagree": 0}, "on_each_pair's_order": {"agree": 9, "disagree": 0, "too_close_to_tell": 1}, "mean_difference": -0.04, "mean_absolute_difference_as_percent_of_the_mean_size": 8.6, "mean_absolute_difference_in_changes_between_members_as_percent_of_their_mean_size": 37.6}}}, {"quantity": "the permittivity between fields of ±1 MV/cm normal to the film", "methods_and_checks": ["DFT in VASP at 0 K, in small ordered cells, from structures that the learned potential PET-MAD proposed. Each functional has its own relaxations. Of the checks against measurements that bear on such cells, r²SCAN+rVV10 passed none and missed 1, as the members' records say. A doped cell is one arrangement in one shape of cell, either of which can decide the sign of a change."], "members": [{"member": "Ge", "note": "Its own record lists a doubt.", "r²SCAN+rVV10": 75.8, "PBEsol": 67.3, "LDA": 72.7}, {"member": "Hf", "note": "The field switches it in r²SCAN+rVV10 and PBEsol. Its own record lists a doubt.", "r²SCAN+rVV10": 244.0, "PBEsol": 278.0, "LDA": 218.0}, {"member": "Si", "note": "Its own record lists a doubt.", "r²SCAN+rVV10": 66.3, "PBEsol": 64.4, "LDA": 59.5}, {"member": "Sn", "note": "Its own record lists a doubt.", "r²SCAN+rVV10": 116.0, "PBEsol": 85.3, "LDA": 272.0}, {"member": "Zr", "note": "Its own record lists a doubt.", "r²SCAN+rVV10": 236.0, "PBEsol": 271.0, "LDA": 190.0}], "agreement": {"margin": 6.5, "all methods": {"on_each_member's_sign": {"agree": 5, "disagree": 0}, "on_each_pair's_order": {"agree": 7, "disagree": 2, "too_close_to_tell": 1}}, "PBEsol against r²SCAN+rVV10": {"on_each_member's_sign": {"agree": 5, "disagree": 0}, "on_each_pair's_order": {"agree": 9, "disagree": 0, "too_close_to_tell": 1}, "mean_difference": 5.58, "mean_absolute_difference_as_percent_of_the_mean_size": 14.9, "mean_absolute_difference_in_changes_between_members_as_percent_of_their_mean_size": 33.7}, "LDA against r²SCAN+rVV10": {"on_each_member's_sign": {"agree": 5, "disagree": 0}, "on_each_pair's_order": {"agree": 8, "disagree": 2}, "mean_difference": 14.8, "mean_absolute_difference_as_percent_of_the_mean_size": 32.2, "mean_absolute_difference_in_changes_between_members_as_percent_of_their_mean_size": 82.8}}}, {"quantity": "the gap, in eV", "methods_and_checks": ["DFT in VASP at 0 K, in small ordered cells, from structures that the learned potential PET-MAD proposed. Each functional has its own relaxations, but for the hybrids and any G₀W₀, which are on the r²SCAN+rVV10 structures. Of the checks against measurements that bear on such cells, HSE06 passed 1 and missed none, as the members' records say. A doped cell is one arrangement in one shape of cell, either of which can decide the sign of a change."], "members": [{"member": "Ge", "note": "Its own record lists a doubt.", "r²SCAN+rVV10": 2.32, "PBEsol": 1.94, "LDA": 1.88, "HSE06": 3.55, "dielectric-dependent hybrid": 3.28}, {"member": "Hf", "note": "Its own record lists a doubt.", "r²SCAN+rVV10": 2.34, "PBEsol": 1.99, "LDA": 1.93, "HSE06": 3.55, "dielectric-dependent hybrid": 3.24}, {"member": "Si", "note": "Its own record lists a doubt.", "r²SCAN+rVV10": 2.28, "PBEsol": 1.9, "LDA": 1.85, "HSE06": 3.5, "dielectric-dependent hybrid": 3.27}, {"member": "Sn", "note": "Its own record lists a doubt.", "r²SCAN+rVV10": 2.36, "PBEsol": 1.99, "LDA": 1.94, "HSE06": 3.6, "dielectric-dependent hybrid": 3.33}, {"member": "Zr", "note": "Its own record lists a doubt.", "r²SCAN+rVV10": 2.34, "PBEsol": 1.98, "LDA": 1.95, "HSE06": 3.54, "dielectric-dependent hybrid": 3.23}], "agreement": {"margin": 0.02, "all methods": {"on_each_member's_sign": {"agree": 5, "disagree": 0}, "on_each_pair's_order": {"agree": 2, "disagree": 4, "too_close_to_tell": 4}}, "PBEsol against r²SCAN+rVV10": {"on_each_member's_sign": {"agree": 5, "disagree": 0}, "on_each_pair's_order": {"agree": 5, "disagree": 0, "too_close_to_tell": 5}, "mean_difference": -0.368, "mean_absolute_difference_as_percent_of_the_mean_size": 15.8, "mean_absolute_difference_in_changes_between_members_as_percent_of_their_mean_size": 44.4}, "LDA against r²SCAN+rVV10": {"on_each_member's_sign": {"agree": 5, "disagree": 0}, "on_each_pair's_order": {"agree": 5, "disagree": 0, "too_close_to_tell": 5}, "mean_difference": -0.418, "mean_absolute_difference_as_percent_of_the_mean_size": 18.0, "mean_absolute_difference_in_changes_between_members_as_percent_of_their_mean_size": 66.7}, "HSE06 against r²SCAN+rVV10": {"on_each_member's_sign": {"agree": 5, "disagree": 0}, "on_each_pair's_order": {"agree": 5, "disagree": 0, "too_close_to_tell": 5}, "mean_difference": 1.22, "mean_absolute_difference_as_percent_of_the_mean_size": 52.4, "mean_absolute_difference_in_changes_between_members_as_percent_of_their_mean_size": 55.6}, "dielectric-dependent hybrid against r²SCAN+rVV10": {"on_each_member's_sign": {"agree": 5, "disagree": 0}, "on_each_pair's_order": {"agree": 2, "disagree": 2, "too_close_to_tell": 6}, "mean_difference": 0.942, "mean_absolute_difference_as_percent_of_the_mean_size": 40.5, "mean_absolute_difference_in_changes_between_members_as_percent_of_their_mean_size": 150.0}}}]}